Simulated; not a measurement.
{"formula": "TaN", "space_group": "P-62m", "property": "dilute substitutional solute", "of": {"solute": "Al"}, "method": {"name": "r²SCAN supercell, relaxed in a fixed cell and corrected for its strain", "program": "dft", "known_error": "In pure non-magnetic metals, plain r²SCAN missed 22 measured heats of solution by 0.13 eV on average and up to 0.5, 32 changes of volume by 0.6 Å³ and up to 3.8, with transition metals' the worst, and 18 bindings with a vacancy by 0.07 eV and up to 0.2, and all three heats at saturation were 0.3 to 0.7 eV too high; no compound was checked."}, "notes": ["One atom of Al took the place of one of Ta or N in a supercell of 72 atoms that repeats every 10.2 Å, and the atoms were relaxed in the fixed cell. Each of three unlike sites was calculated.", "No site between the atoms was calculated. Each relaxation kept its starting symmetry, so a lower form with less would have been missed. Zero-point motion and the entropy of vibrations are left out.", "An element's sites are numbered in the order in which the structure lists them.", "The values leave out spin–orbit coupling."], "structure": {"cell": {"a": 5.201, "c": 2.908}, "sites": [["Ta", "1a", 0, 0, 0], ["Ta", "2d", "1/3", "2/3", 0.5], ["N", "3f", 0.3923, 0, 0]], "relaxed_in": "r²SCAN", "starting_structure": "a measured one from the Crystallography Open Database"}, "values": {"replaces": "Ta", "site": ["Ta", "2d", "1/3", "2/3", 0.5], "heat_of_solution_from_its_element_eV": -0.09, "chemical_potential_of_the_replaced_atom_for_that_heat_from_its_element_eV": -1.69, "heat_of_solution_at_saturation_eV": 2.14, "change_of_volume_Å3_per_solute_atom": -3.5}, "ground_state": {"method": "r²SCAN", "program": "dft", "energy_above_hull_meV_per_atom": 0, "magnetic_order": "none"}, "notes_on_the_results": {"notes": ["Its heat of solution on Ta2 is −0.09 eV, counted from fcc Al (space group Fm-3m), so dissolving it gives off heat. That is for the growth of the host that favours the solute most, with a chemical potential, counted from the element at 0 K, of −1.69 eV for Ta, in equilibrium with N₂ gas at 1000 K and 1 bar. It would be −0.07 eV on Ta1 and 6.87 eV on N, in the growth that favours each. At saturation the heat on Ta2 is 2.14 eV, with chemical potentials, counted from the elements at 0 K, of −0.93 eV for Al and −0.39 eV for Ta, in equilibrium with solid AlN from the Materials Project. The higher that is, the less dissolves.", "Relaxing moves the nearest atoms: 6 N by 0.04 Å inwards on average. By the cell's stress and the host's bulk modulus, each atom of Al would shrink the crystal by 3.5 Å³, or 31% of a mean atom's volume. No moment was put on the solute."]}, "run_times": {"this_property": ["Choice of a supercell: 3 s on 16 vCPUs (Intel Xeon).", "r²SCAN single point, 3 runs (6 atoms, 2,592 k-points): 24 to 29 s each on 4 vCPUs (AMD EPYC), summing to 80 s.", "r²SCAN single point, 6 runs (72 atoms): from 57 s (3×3×3 k-mesh, spin-polarised) to 4.9 min (6×6×6 k-mesh) on 16 vCPUs, summing to 15 min.", "r²SCAN relaxation in a fixed cell, 6 runs (72 atoms, 3×3×3 k-mesh): from 40 s (4 steps) to 95 s (7 steps) on 16 vCPUs (AMD EPYC), summing to 5.8 min.", "Together these used 5.6 vCPU-hours.", "Its runs, timed or not, include those on the perfect crystal, but not any shared ones behind its elements' energies and its competing phases."]}}